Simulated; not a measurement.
{"formula": "TiTeSe4", "space_group": "C2/m", "property": "orbital make-up of the electronic states", "method": {"name": "r²SCAN+rVV10, with Löwdin's projections of the states", "program": "our DFT code", "known_error": "In our tests on 61 crystals, our DFT code and VASP agreed within 0.05 eV on a centre and 1 point on a share nine times in ten, but another choice of orbitals often changes a share by 10 to 60% of itself, and typically moves a centre by 0.1 eV, or by 0.3 for an early metal's d and 0.7 for a metal's p."}, "notes": ["Our DFT code projects the states on free atoms' orbitals, made orthogonal by Löwdin's method, and our own script averages over energy, so counts and shares are approximate.", "A shell's centre is the mean energy of the middle 80% of its filled states, over all its element's atoms, and its marks are the means around their 10% and 90% points. Its count includes its share of the bonds, so a formally empty shell has one too.", "Energies are from the valence-band top, and states are counted down to −17 eV. A shell may have gaps between its marks, so its centre is a mean and needn't be a level. Weight in a distant band can pull a mark far out, and the centre too.", "The shares of the highest filled and the lowest empty state are means over any states that are degenerate with them. Those within 0.3 eV can differ, since a flatter band nearby can outweigh that state.", "The rest of the states lies in shells that aren't named, such as most elements' outer s, or in no orbital, as between the atoms. Most metals' empty p shells aren't projected on, so their neighbours' counts and shares take in part of that weight.", "These states are calculated without spin–orbit coupling, which would split Se 4p and Te 5p, and could mix or swap the make-up of the band edges."], "caution": "The crystal's structure or ground state is in some doubt; see the notes after the results.", "values": {"filled_shells": {"Ti 3d": {"electrons_per_atom": 2.6, "centre_eV": -2.99, "lower_mark_eV": null, "upper_mark_eV": -1.3}, "Te 5s": {"electrons_per_atom": 1.9, "centre_eV": -12.24, "lower_mark_eV": -15.7, "upper_mark_eV": -3.9}, "Te 5p": {"electrons_per_atom": 3.2, "centre_eV": null, "lower_mark_eV": null, "upper_mark_eV": -3.3}, "Se 4p": {"electrons_per_atom": 4.5, "centre_eV": -3.15, "lower_mark_eV": -5.7, "upper_mark_eV": -1.4}}, "shares_within_0.3_eV_of_the_valence_band_top_percent": {"Se 4p": 70, "Te 5s": 13, "Ti 3d": 10, "Te 5p": 4, "the rest": 3}, "shares_within_0.3_eV_of_the_conduction_band_bottom_percent": {"Ti 3d": 80, "Te 5p": 10, "Se 4p": 7, "the rest": 3}, "shares_of_the_highest_filled_state_percent": {"Se 4p": 82, "Te 5s": 15, "the rest": 3}, "shares_of_the_lowest_empty_state_percent": {"Ti 3d": 89, "Se 4p": 6, "the rest": 4}}, "structure": {"cell": {"a": 13.741, "b": 3.735, "c": 6.673, "beta": 118.04}, "sites": [["Ti", "2a", 0, 0, 0], ["Te", "2d", 0, 0.5, 0.5], ["Se", "4i", 0.1296, 0, 0.8192], ["Se", "4i", 0.3775, 0, 0.7283]], "relaxed_in": "r²SCAN+rVV10", "starting_structure": "a calculated one from the Alexandria database"}, "ground_state": {"method": "r²SCAN+rVV10", "program": "our DFT code", "energy_above_hull_meV_per_atom": 28, "magnetic_order": "none"}, "notes_on_the_results": {"notes": ["Part of Te 5p lies far down, among the s bands, which pull its lower mark down to −12.0 eV, and can pull its centre too, which comes out at −5.84 eV, so neither is given as a value.", "Part of Ti 3d lies far down, among the s bands, which pull its lower mark down to −7.3 eV, so that isn't given as a value.", "The remaining notes are on the crystal's structure and ground state.", "In r²SCAN+rVV10, a gap as narrow as this crystal's is often half the real one, or less.", "Spin–orbit coupling takes the ground state's density of states at the Fermi level from 0.00 to 0.05 per eV per atom."]}, "run_times": {"this_property": ["Our DFT code, r²SCAN+rVV10 single point with density of states (6 atoms, 320 k-points, 2,560-point k-mesh for the density of states): 31 s on 16 vCPUs (AMD EPYC)."]}}